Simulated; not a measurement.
{"formula": "BaYb2Mo4O16", "space_group": "C2/c", "property": "Bader charges", "method": {"name": "r²SCAN, with Bader's analysis of the density", "program": "our DFT code", "known_error": "In our tests on over 100 crystals, our DFT code's and VASP's mean charges of an element differed by 0.01 e in the median, and by about 0.3 e at most, in perchlorates, where our DFT code's match a calculation with all the electrons."}, "notes": ["Sites are numbered by element in the order of the structure's list, and are given only where an element's atoms differ by 0.05 e or more.", "A Bader charge is not an oxidation state: in a salt it's usually smaller, and in an alloy it also counts how the atoms share the space.", "Our own script averages the atoms' charges, and gives any maximum of the density on a bond between two like atoms of a non-metal or metalloid to those atoms.", "The values leave out spin–orbit coupling.", "The remaining notes are on the crystal's structure and ground state.", "r²SCAN binds trivalent Yb too weakly, by about 0.6 eV for each Yb atom beyond its usual error, and divalent YbCl₂ by 0.4, in our tests against measurement. It also puts Yb's filled 4f levels too high, which narrows the gap of a compound of divalent Yb or closes it.", "Beside the open 4f shell of trivalent Ce, Eu or Yb, the gap in r²SCAN usually opens at the 4f levels, and was 4 to 8 times too narrow in our tests on five oxides.", "r²SCAN can choose the wrong magnetic order, or give one to a crystal that really has none."], "caution": "The crystal's structure or ground state is in some doubt; see the notes after the results.", "structure": {"cell": {"a": 5.176, "b": 12.404, "c": 19.486, "beta": 92.09}, "sites": [["Ba", "4e", 0, 0.0328, 0.25], ["Yb", "8f", 0.0028, 0.1482, 0.4689], ["Mo", "8f", 0.0016, 0.2567, 0.8548], ["Mo", "8f", 0.0142, 0.4415, 0.0897], ["O", "8f", 0.1237, 0.418, 0.3331], ["O", "8f", 0.1341, 0.1346, 0.8296], ["O", "8f", 0.165, 0.3292, 0.0432], ["O", "8f", 0.1774, 0.2368, 0.5657], ["O", "8f", 0.2058, 0.302, 0.7099], ["O", "8f", 0.2289, 0.4485, 0.6013], ["O", "8f", 0.2353, 0.1505, 0.1305], ["O", "8f", 0.2422, 0.0167, 0.5337]], "relaxed_in": "r²SCAN", "starting_structure": "a calculated one from the Materials Project"}, "values": {"mean_charges_e": {"Ba": 1.73, "Yb": 2.26, "Mo": 2.75, "O": -1.08}, "charges_of_unlike_sites_e": {"O1": -0.91, "O2": -1.01, "O3": -1.19, "O4": -1.2, "O5": -0.96, "O6": -1.07, "O7": -1.12, "O8": -1.17}, "mean_basin_volumes_Å3": {"Ba": 24.6, "Yb": 11.9, "Mo": 9.6, "O": 14.1}}, "ground_state": {"method": "r²SCAN", "program": "our DFT code", "energy_above_hull_meV_per_atom": 0, "magnetic_order": "ferromagnetic", "kind_of_order_is_decided_in_this_method": false}, "notes_on_the_results": {"notes": ["The remaining notes are on the crystal's structure and ground state.", "The magnetic order is undecided, since the lowest states are too close to rank with confidence."]}, "run_times": {"this_property": ["Our DFT code, r²SCAN single point with Bader charges (46 atoms, 75 k-points, spin-polarised): 6.2 min on 16 vCPUs (AMD EPYC)."]}}